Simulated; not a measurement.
{"formula": "Y2Cu(SO4)2(TeO3)2", "space_group": "P-1", "property": "vacancy", "of": {"defect": "Y vacancy", "charge": 0}, "method": {"name": "r²SCAN supercell, relaxed in a fixed cell", "program": "dft", "known_error": "In 25 pure metals the vacancy's energy was 0.3 eV from the measured one on average and up to 1.1 eV off, and five vacancies other than O's in compounds with a gap were 0.2 to 1.1 eV too low; no alloy or metallic compound was checked, and of magnetic compounds only two oxides, whose O vacancies were 0.3 and 0.9 eV too high."}, "notes": ["Only the neutral defect was calculated, though in a crystal with a gap a charged one may cost less.", "The values leave out spin–orbit coupling.", "The remaining notes are on the crystal's structure and ground state.", "r²SCAN can choose the wrong magnetic order, or give one to a crystal that really has none."], "caution": "The crystal's structure or ground state is in some doubt; see the notes after the results.", "structure": {"cell": {"a": 5.162, "b": 7.847, "c": 8.132, "alpha": 62.34, "beta": 74.11, "gamma": 85.26}, "sites": [["Y", "2i", 0.0673, 0.2505, 0.5206], ["Cu", "1a", 0, 0, 0], ["Te", "2i", 0.4925, 0.7279, 0.1528], ["S", "2i", 0.2568, 0.7461, 0.7507], ["O", "2i", 0.1477, 0.5842, 0.7391], ["O", "2i", 0.1415, 0.7436, 0.937], ["O", "2i", 0.1773, 0.9212, 0.5935], ["O", "2i", 0.2528, 0.928, 0.1562], ["O", "2i", 0.2542, 0.56, 0.3885], ["O", "2i", 0.2705, 0.1864, 0.7568], ["O", "2i", 0.4473, 0.2606, 0.2861]], "relaxed_in": "r²SCAN", "starting_structure": "a measured one from the Crystallography Open Database"}, "values": {"formation_energy_with_its_atom_put_in_its_element_eV": null, "element_as": null, "change_of_net_moment_muB": null}, "ground_state": {"method": "r²SCAN", "program": "dft", "energy_above_hull_meV_per_atom": 0, "magnetic_order": "antiferromagnetic"}, "notes_on_the_results": {"notes": ["Its energy isn't settled. It changes the moments of atoms over 5.0 Å away by up to 0.7 μB, so the supercell has left the crystal's magnetic state. In a supercell of 126 atoms that repeats every 11.9 Å, the calculation gave 13.72 eV for the vacancy, against hcp Y (space group P6_3/mmc, ferromagnetic in r²SCAN, unlike the real metal; the moments lower that metal by about 40 meV per Y atom). The cell's net moment changed by 0.33 μB. A lone vacancy's energy in this crystal may be very different, so nothing here counts as a value. A learned potential (PET-OMat) gave DFT its first guess. Eight further starting structures for DFT had a new bond between two of the vacancy's anions, or one anion moved into the empty site. Those gave no clearly lower form.", "The remaining notes are on the crystal's structure and ground state.", "Without a U, the gap in r²SCAN of a compound with moments on an open d shell can be several times too narrow."]}, "run_times": {"this_property": ["The learned potential PET-OMat, relaxations of a supercell with a vacancy (125 atoms, 1 defect position): 4.4 min on 16 vCPUs (AMD EPYC).", "r²SCAN relaxation in a fixed cell, 11 runs (8 k-points, spin-polarised): from 2.0 min (126 atoms, 6 steps) to 9.5 min (125 atoms, 11 steps) on 16 vCPUs, summing to 59 min.", "r²SCAN single point, 13 runs (spin-polarised): from 20 s (42 atoms, 36 k-points) to 3.5 min (125 atoms, 8 k-points) on 16 vCPUs, summing to 22 min.", "Together these used 23 vCPU-hours.", "Its runs, timed or not, include those on the perfect crystal, but not any shared ones behind its element's energy."]}}